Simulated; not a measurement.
{"material": "ZrGa on 6H-SiC(000-1)", "family": "contacts to silicon carbide", "design": {"semiconductor": "6H-SiC", "face": "(000-1)", "contact": "ZrGa"}, "name": "ZrGa on 6H-SiC(000-1)", "semiconductor": "6H-SiC", "semiconductor_face": "(000-1)", "contact": "ZrGa", "contact_structure": "relaxed from COD 1522708", "contact_space_group": "I4_1/amd", "spin": "none, so any magnetic order is left out", "terminating_element": null, "segregated_element": null, "method": "Periodic cells of alternating semiconductor and contact, each with two interfaces and its own orientation of the contact, which takes the strain. The learned potential PET-MAD chose each cell's endings and arrangement. Our DFT code then relaxed all but the semiconductor's middle in r²SCAN (PAW, 480 eV). A barrier joins r²SCAN's Fermi level to the bulk's HSE06 band edges through the electrostatic potential in that middle, with spin–orbit coupling in the valence edge. It is the named face's, and the interface energy is the mean of that face's and the opposite one's. The interface energy is against the bulk semiconductor and the strained contact, whose strain energy is the learned potential's, at the chemical potentials given, which are in the middle of any range that is left free, and against the pure element for any added atoms. That with no reservoir has each cell at the potentials that favour it least, of those that the two crystals allow. A relaxation has settled once its forces are under 0.12 eV/Å and the next step promises under 0.03 eV, or once they are under 0.35 eV/Å and two steps have gained under 0.03 eV.", "check_against_measurements": {"summary": "This method failed its comparison with measurements on such contacts. Against 8 published barriers of cleanly laid or reacted contacts on bare 6H-SiC, it was 0.39 eV off (root mean square), and 0.18 eV too high on average. Seven more, on oxygen-covered 3C-SiC, were 0.71 eV too low. Over all 15, the difference between two contacts was 0.51 eV off, which is worse than the 0.41 eV of predicting none, and had the right sign in only 12 of 23 pairs that differ by 0.2 eV or more. Most compounds, and interface energies, are unchecked. The calculated gaps are 0.11 to 0.14 eV under the measured ones in Hara's thesis (Kyoto University). So these values are this method's, and aren't known to be a real contact's.", "properties": {}}, "notes": ["on this polar face the barrier is rough, as the potential's slope in the semiconductor's middle is followed in a straight line to the face", "every interface is clean and at 0 K; the search lets the outer 3 to 4 Å of each crystal mix, which for a reactive metal can take up most or all of the contact, as that may be only 11 Å thick", "the search is short and can miss the lowest arrangement, and the barriers have no image lowering or band bending", "the k-mesh is shifted to leave out the zone's centre, so states at a band's very edge aren't sampled; a negative barrier means that the Fermi level lies in the band, and its size is rough", "VASP supplied the band edges' small steps from the k-mesh to the true extrema, and the spin–orbit shift", "the search could add or remove outer atoms, so the element that meets the contact needn't be the one that usually ends this face"], "electron_barrier_eV": 1.74, "hole_barrier_eV": 1.17, "hse06_band_gap_eV": 2.91, "interface_energy_J_per_m2": 1.66, "interface_energy_with_no_reservoir_J_per_m2": 1.91, "values_are": "means over the cells", "cells_without_a_result": 0, "barrier_standard_error_eV": 0.19, "barrier_standard_error_is": "from the 0.27 eV by which such a contact's cells usually scatter", "chemical_potentials_against_the_elements_eV": {"Si": -0.36, "C": -0.36, "Zr": -0.73, "Ga": -0.73}, "cells": [{"contact_face": "(001)", "contact_strains_percent": [1.1, -2.7], "area_angstrom2": 73.8, "formula": "C81Ga40Si81Zr40", "electron_barrier_eV": 1.71, "hole_barrier_eV": 1.2, "interface_energy_J_per_m2": 1.81, "rough_electron_barrier_at_the_opposite_face_eV": 0.68, "k_mesh": [6, 2, 1], "largest_force_eV_per_angstrom": 0.082, "relaxation_settled": true, "thickest_mixed_layer_angstrom": 0.0, "contact_atoms": 80, "contact_atoms_over_3.6_angstrom_from_the_semiconductors": 60, "structure_from_the_learned_potential": {"lattice_angstrom": [[4.615, 2.664, 0.0], [-9.23, 10.658, 0.0], [0.524, 1.736, 43.348]], "species": ["Zr", "Zr", "Zr", "Zr", "Zr", "Ga", "Ga", "Ga", "Ga", "Ga", "Ga", "Ga", "Ga", "Ga", "Ga", "Zr", "Zr", "Zr", "Zr", "Zr", "Si", "Si", "Si", "Si", "Si", "Si", "Si", "Si", "Si", "C", "C", "C", "C", "C", "C", "C", "C", "C", "Si", "Si", "Si", "Si", "Si", "Si", "Si", "Si", "Si", "C", "C", "C", "C", "C", "C", "C", "C", "C", "Si", "Si", "Si", "Si", "Si", "Si", "Si", "Si", "Si", "C", "C", "C", "C", "C", "C", "C", "C", "C", "Si", "Si", "Si", "Si", "Si", "Si", "Si", "Si", "Si", "C", "C", "C", "C", "C", "C", "C", "C", "C", "Si", "Si", "Si", "Si", "Si", "Si", "Si", "Si", "Si", "C", "C", "C", "C", "C", "C", "C", "C", "C", "Si", "Si", "Si", "Si", "Si", "Si", "Si", "Si", "Si", "C", "C", "C", "C", "C", "C", "C", "C", "C", "Si", "Si", "Si", "Si", "Si", "Si", "Si", "Si", "Si", "C", "C", "C", "C", "C", "C", "C", "C", "C", "Si", "Si", "Si", "Si", "Si", "Si", "Si", "Si", "Si", "C", "C", "C", "C", "C", "C", "C", "C", "C", "Si", "Si", "Si", "Si", "Si", "Si", "Si", "Si", "Si", "C", "C", "C", "C", "C", "C", "C", "C", "C", "Zr", "Zr", "Zr", "Zr", "Zr", "Ga", "Ga", "Ga", "Ga", "Ga", "Ga", "Ga", "Ga", "Ga", "Ga", "Zr", "Zr", "Zr", "Zr", "Zr", "Zr", "Zr", "Zr", "Zr", "Zr", "Ga", "Ga", "Ga", "Ga", "Ga", "Ga", "Ga", "Ga", "Ga", "Ga", "Zr", "Zr", "Zr", "Zr", "Zr", "Zr", "Zr", "Zr", "Zr", "Zr", "Ga", "Ga", "Ga", "Ga", "Ga", "Ga", "Ga", "Ga", "Ga", "Ga", "Zr", "Zr", "Zr", "Zr", "Zr"], "cartesian_positions_angstrom": [[-4.174, 8.519, -15.446], [-0.437, 7.463, -15.425], [2.325, 2.678, -15.418], [-7.87, 9.582, -15.433], [-1.437, 3.701, -15.412], [-1.846, 9.84, -14.828], [-5.576, 10.911, -14.808], [-2.758, 6.143, -14.796], [0.873, 5.026, -14.785], [0.033, 1.346, -14.774], [-3.765, 10.333, -13.163], [-0.976, 5.64, -13.103], [2.727, 4.433, -13.089], [-4.538, 6.683, -13.077], [-7.288, 11.556, -13.018], [-6.093, 8.996, -12.549], [-4.905, 12.747, -12.554], [-3.221, 4.161, -12.518], [-2.293, 8.131, -12.534], [0.308, 3.257, -12.505], [-4.557, 9.801, -10.47], [1.571, 4.471, -10.409], [-6.092, 7.095, -10.404], [-1.507, 4.456, -10.394], [-7.69, 9.836, -10.401], [-0.002, 1.655, -10.361], [-0.121, 7.163, -10.349], [2.963, 1.808, -10.317], [-3.099, 6.96, -10.32], [-6.132, 8.902, -9.865], [-3.044, 8.846, -9.868], [0.02, 3.514, -9.852], [-3.107, 3.592, -9.843], [-4.626, 11.582, -9.845], [-1.534, 6.174, -9.666], [3.047, 3.574, -9.69], [-7.699, 11.532, -9.652], [-4.64, 6.225, -9.649], [-6.137, 8.895, -7.924], [-3.062, 8.866, -7.917], [0.013, 3.542, -7.906], [-4.62, 11.563, -7.906], [-3.085, 3.574, -7.901], [3.066, 3.561, -7.827], [-1.537, 6.203, -7.814], [-7.692, 11.543, -7.807], [-4.622, 6.221, -7.805], [-3.067, 10.66, -7.32], [0.02, 5.315, -7.264], [-1.541, 2.688, -7.272], [-4.61, 8.016, -7.267], [-6.135, 10.653, -7.262], [-1.548, 7.99, -7.23], [1.53, 2.668, -7.23], [-4.623, 13.318, -7.233], [-3.082, 5.323, -7.225], [-6.144, 10.654, -5.355], [-4.614, 8.006, -5.356], [-3.072, 10.659, -5.38], [-3.077, 5.322, -5.336], [-1.546, 7.996, -5.34], [-1.538, 2.675, -5.357], [0.009, 5.323, -5.353], [-0.003, -0.006, -5.342], [1.532, 2.669, -5.339], [1.542, 0.885, -4.725], [-6.156, 8.881, -4.731], [-4.608, 11.54, -4.727], [-4.616, 6.223, -4.725], [-3.08, 8.89, -4.726], [1.539, 6.213, -4.718], [-1.534, 6.214, -4.723], [3.075, 3.558, -4.724], [-0.003, 3.553, -4.718], [1.538, 0.888, -2.831], [-6.153, 8.882, -2.831], [-4.615, 11.546, -2.831], [-4.615, 6.217, -2.831], [-3.077, 8.882, -2.831], [1.538, 6.217, -2.831], [-1.538, 6.217, -2.831], [3.077, 3.553, -2.831], [0.0, 3.553, -2.831], [0.0, 1.776, -2.204], [-7.692, 9.77, -2.204], [-6.153, 12.434, -2.204], [-1.538, 9.77, -2.204], [-4.615, 9.77, -2.204], [0.0, 7.105, -2.204], [-3.077, 7.105, -2.204], [1.538, 4.441, -2.204], [-1.538, 4.441, -2.204], [0.0, 1.776, -0.317], [-7.692, 9.77, -0.317], [-6.153, 12.434, -0.317], [-1.538, 9.77, -0.317], [-4.615, 9.77, -0.317], [0.0, 7.105, -0.317], [-3.077, 7.105, -0.317], [1.538, 4.441, -0.317], [-1.538, 4.441, -0.317], [-6.153, 10.658, 0.307], [-4.615, 7.993, 0.307], [-3.077, 10.658, 0.307], [-3.077, 5.329, 0.307], [-1.538, 7.993, 0.307], [-1.538, 2.664, 0.307], [0.0, 5.329, 0.307], [0.0, 0.0, 0.307], [1.538, 2.664, 0.307], [-6.153, 10.658, 2.2], [-4.615, 7.993, 2.2], [-3.077, 10.658, 2.2], [-3.077, 5.329, 2.2], [-1.538, 7.993, 2.2], [-1.538, 2.664, 2.2], [0.0, 5.329, 2.2], [0.0, 0.0, 2.2], [1.538, 2.664, 2.2], [0.0, 1.776, 2.831], [-7.692, 9.77, 2.831], [-6.153, 12.434, 2.831], [-1.538, 9.77, 2.831], [-4.615, 9.77, 2.831], [0.0, 7.105, 2.831], [-3.077, 7.105, 2.831], [1.538, 4.441, 2.831], [-1.538, 4.441, 2.831], [0.002, 1.773, 4.723], [-7.695, 9.767, 4.72], [-6.152, 12.43, 4.723], [-1.538, 9.768, 4.723], [-4.616, 9.77, 4.724], [-0.002, 7.101, 4.72], [-3.075, 7.102, 4.724], [1.539, 4.441, 4.723], [-1.539, 4.441, 4.722], [1.541, 0.881, 5.346], [-6.158, 8.883, 5.344], [-4.615, 11.544, 5.356], [-4.614, 6.21, 5.344], [-3.076, 8.88, 5.35], [1.536, 6.22, 5.347], [-1.538, 6.214, 5.355], [3.077, 3.548, 5.346], [-0.002, 3.552, 5.344], [-6.166, 8.89, 7.234], [-4.611, 6.199, 7.234], [-0.006, 3.554, 7.234], [3.077, 3.544, 7.237], [-7.683, 11.53, 7.24], [-3.076, 8.879, 7.242], [-3.081, 3.563, 7.242], [-1.53, 6.211, 7.254], [-4.612, 11.548, 7.257], [-4.635, 7.981, 7.807], [1.528, 2.648, 7.824], [-1.552, 2.662, 7.836], [-1.536, 7.987, 7.862], [-3.074, 10.656, 7.866], [0.006, 0.008, 7.867], [0.016, 5.325, 7.867], [-3.069, 5.336, 7.88], [-6.141, 10.656, 7.884], [-4.677, 7.956, 9.673], [1.473, 2.639, 9.708], [-1.585, 2.609, 9.73], [-1.588, 8.004, 9.777], [-3.076, 10.604, 9.787], [-0.009, 0.043, 9.792], [0.049, 5.309, 9.794], [-3.034, 5.376, 9.817], [-6.09, 10.68, 9.823], [-3.161, 8.827, 10.332], [3.005, 3.521, 10.348], [-0.041, 3.508, 10.36], [-4.555, 11.602, 10.413], [-1.455, 6.217, 10.421], [-4.632, 6.227, 10.427], [-6.146, 8.871, 10.443], [-7.654, 11.539, 10.448], [-3.058, 3.603, 10.451], [-7.695, 9.613, 12.13], [-0.229, 7.27, 12.164], [-1.37, 3.766, 12.228], [2.408, 2.403, 12.284], [-4.267, 8.239, 12.296], [-1.925, 9.63, 13.108], [0.021, 1.213, 13.131], [-5.368, 10.772, 13.136], [1.025, 4.897, 13.16], [-2.678, 6.046, 13.172], [-5.976, 8.896, 14.71], [-5.004, 12.66, 14.72], [0.499, 3.055, 14.737], [-3.167, 4.138, 14.742], [-2.284, 7.852, 14.782], [-0.856, 5.475, 15.401], [2.816, 4.382, 15.401], [-7.312, 11.331, 15.399], [-3.661, 10.243, 15.408], [-4.584, 6.506, 15.421], [-2.263, 7.848, 17.569], [-3.178, 4.122, 17.55], [-5.024, 12.65, 17.538], [-5.949, 8.912, 17.533], [0.516, 3.052, 17.545], [-4.568, 6.516, 18.255], [-0.87, 5.451, 18.248], [-7.331, 11.314, 18.239], [-3.643, 10.25, 18.246], [2.821, 4.389, 18.244], [-2.718, 5.983, 19.889], [0.976, 4.92, 19.885], [-5.488, 10.783, 19.878], [-1.796, 9.719, 19.886], [0.053, 1.19, 19.879], [-4.103, 8.386, 20.59], [-0.411, 7.317, 20.595], [2.36, 2.523, 20.589], [-7.795, 9.452, 20.586], [-1.33, 3.587, 20.593], [-2.713, 5.988, 22.722], [0.978, 4.924, 22.722], [-5.485, 10.787, 22.713], [-1.791, 9.72, 22.718], [0.052, 1.196, 22.716], [-4.097, 8.386, 23.42], [-0.406, 7.322, 23.428], [2.361, 2.528, 23.423], [-7.793, 9.457, 23.416], [-1.33, 3.593, 23.429], [-4.557, 6.525, 25.065], [-0.871, 5.457, 25.071], [-7.332, 11.322, 25.06], [-3.64, 10.255, 25.052], [2.824, 4.394, 25.067], [-2.249, 7.859, 25.754], [-3.181, 4.125, 25.762], [-5.023, 12.655, 25.746], [-5.949, 8.92, 25.741], [0.518, 3.06, 25.767]]}, "structure_relaxed_in_r2scan": {"lattice_angstrom": [[4.615, 2.664, 0.0], [-9.23, 10.658, 0.0], [0.522, 1.695, 43.279]], "species": ["Zr", "Zr", "Zr", "Zr", "Zr", "Ga", "Ga", "Ga", "Ga", "Ga", "Ga", "Ga", "Ga", "Ga", "Ga", "Zr", "Zr", "Zr", "Zr", "Zr", "Si", "Si", "Si", "Si", "Si", "Si", "Si", "Si", "Si", "C", "C", "C", "C", "C", "C", "C", "C", "C", "Si", "Si", "Si", "Si", "Si", "Si", "Si", "Si", "Si", "C", "C", "C", "C", "C", "C", "C", "C", "C", "Si", "Si", "Si", "Si", "Si", "Si", "Si", "Si", "Si", "C", "C", "C", "C", "C", "C", "C", "C", "C", "Si", "Si", "Si", "Si", "Si", "Si", "Si", "Si", "Si", "C", "C", "C", "C", "C", "C", "C", "C", "C", "Si", "Si", "Si", "Si", "Si", "Si", "Si", "Si", "Si", "C", "C", "C", "C", "C", "C", "C", "C", "C", "Si", "Si", "Si", "Si", "Si", "Si", "Si", "Si", "Si", "C", "C", "C", "C", "C", "C", "C", "C", "C", "Si", "Si", "Si", "Si", "Si", "Si", "Si", "Si", "Si", "C", "C", "C", "C", "C", "C", "C", "C", "C", "Si", "Si", "Si", "Si", "Si", "Si", "Si", "Si", "Si", "C", "C", "C", "C", "C", "C", "C", "C", "C", "Si", "Si", "Si", "Si", "Si", "Si", "Si", "Si", "Si", "C", "C", "C", "C", "C", "C", "C", "C", "C", "Zr", "Zr", "Zr", "Zr", "Zr", "Ga", "Ga", "Ga", "Ga", "Ga", "Ga", "Ga", "Ga", "Ga", "Ga", "Zr", "Zr", "Zr", "Zr", "Zr", "Zr", "Zr", "Zr", "Zr", "Zr", "Ga", "Ga", "Ga", "Ga", "Ga", "Ga", "Ga", "Ga", "Ga", "Ga", "Zr", "Zr", "Zr", "Zr", "Zr", "Zr", "Zr", "Zr", "Zr", "Zr", "Ga", "Ga", "Ga", "Ga", "Ga", "Ga", "Ga", "Ga", "Ga", "Ga", "Zr", "Zr", "Zr", "Zr", "Zr"], "cartesian_positions_angstrom": [[-4.178, 8.549, -15.453], [-0.448, 7.504, -15.446], [2.325, 2.717, -15.45], [-7.901, 9.626, -15.447], [-1.448, 3.751, -15.444], [-1.867, 9.884, -14.806], [-5.582, 10.927, -14.807], [-2.771, 6.18, -14.786], [0.868, 5.065, -14.779], [0.015, 1.415, -14.79], [-3.785, 10.366, -13.168], [-0.987, 5.675, -13.128], [2.705, 4.456, -13.123], [-4.58, 6.706, -13.122], [-7.284, 11.616, -13.084], [-6.122, 9.035, -12.53], [-4.903, 12.818, -12.664], [-3.222, 4.185, -12.523], [-2.323, 8.147, -12.543], [0.28, 3.288, -12.5], [-4.546, 9.801, -10.447], [1.596, 4.469, -10.416], [-6.097, 7.08, -10.412], [-1.489, 4.457, -10.397], [-7.72, 9.812, -10.399], [-0.009, 1.634, -10.391], [-0.14, 7.147, -10.374], [2.99, 1.785, -10.38], [-3.105, 6.934, -10.35], [-6.134, 8.892, -9.875], [-3.049, 8.828, -9.85], [0.033, 3.505, -9.862], [-3.099, 3.589, -9.846], [-4.624, 11.547, -9.774], [-1.54, 6.16, -9.659], [3.047, 3.555, -9.689], [-7.696, 11.524, -9.675], [-4.646, 6.208, -9.654], [-6.141, 8.888, -7.92], [-3.06, 8.857, -7.909], [0.019, 3.534, -7.91], [-4.619, 11.548, -7.881], [-3.081, 3.567, -7.903], [3.068, 3.554, -7.835], [-1.534, 6.194, -7.814], [-7.693, 11.537, -7.828], [-4.622, 6.214, -7.812], [-3.062, 10.649, -7.302], [0.022, 5.308, -7.263], [-1.537, 2.683, -7.272], [-4.612, 8.007, -7.263], [-6.145, 10.644, -7.253], [-1.545, 7.981, -7.226], [1.533, 2.659, -7.232], [-4.621, 13.314, -7.229], [-3.082, 5.317, -7.224], [-6.148, 10.649, -5.353], [-4.614, 8.002, -5.356], [-3.07, 10.654, -5.372], [-3.079, 5.32, -5.337], [-1.544, 7.99, -5.34], [-1.537, 2.673, -5.359], [0.012, 5.318, -5.354], [-0.002, -0.007, -5.343], [1.534, 2.663, -5.343], [1.542, 0.884, -4.723], [-6.154, 8.877, -4.728], [-4.61, 11.538, -4.729], [-4.617, 6.221, -4.725], [-3.078, 8.884, -4.726], [1.539, 6.212, -4.719], [-1.533, 6.209, -4.725], [3.076, 3.556, -4.726], [-0.001, 3.55, -4.72], [1.538, 0.888, -2.831], [-6.153, 8.882, -2.831], [-4.615, 11.546, -2.831], [-4.615, 6.217, -2.831], [-3.077, 8.882, -2.831], [1.538, 6.217, -2.831], [-1.538, 6.217, -2.831], [3.077, 3.553, -2.831], [0.0, 3.553, -2.831], [0.0, 1.776, -2.204], [-7.692, 9.77, -2.204], [-6.153, 12.434, -2.204], [-1.538, 9.77, -2.204], [-4.615, 9.77, -2.204], [0.0, 7.105, -2.204], [-3.077, 7.105, -2.204], [1.538, 4.441, -2.204], [-1.538, 4.441, -2.204], [0.0, 1.776, -0.317], [-7.692, 9.77, -0.317], [-6.153, 12.434, -0.317], [-1.538, 9.77, -0.317], [-4.615, 9.77, -0.317], [0.0, 7.105, -0.317], [-3.077, 7.105, -0.317], [1.538, 4.441, -0.317], [-1.538, 4.441, -0.317], [-6.153, 10.658, 0.307], [-4.615, 7.993, 0.307], [-3.077, 10.658, 0.307], [-3.077, 5.329, 0.307], [-1.538, 7.993, 0.307], [-1.538, 2.664, 0.307], [0.0, 5.329, 0.307], [0.0, 0.0, 0.307], [1.538, 2.664, 0.307], [-6.153, 10.658, 2.2], [-4.615, 7.993, 2.2], [-3.077, 10.658, 2.2], [-3.077, 5.329, 2.2], [-1.538, 7.993, 2.2], [-1.538, 2.664, 2.2], [0.0, 5.329, 2.2], [0.0, 0.0, 2.2], [1.538, 2.664, 2.2], [0.0, 1.776, 2.831], [-7.692, 9.77, 2.831], [-6.153, 12.434, 2.831], [-1.538, 9.77, 2.831], [-4.615, 9.77, 2.831], [0.0, 7.105, 2.831], [-3.077, 7.105, 2.831], [1.538, 4.441, 2.831], [-1.538, 4.441, 2.831], [0.006, 1.776, 4.725], [-7.69, 9.769, 4.721], [-6.148, 12.433, 4.725], [-1.534, 9.77, 4.725], [-4.611, 9.772, 4.726], [0.004, 7.104, 4.723], [-3.07, 7.103, 4.727], [1.541, 4.444, 4.726], [-1.536, 4.443, 4.725], [1.547, 0.883, 5.344], [-6.153, 8.885, 5.343], [-4.609, 11.547, 5.355], [-4.609, 6.213, 5.344], [-3.072, 8.882, 5.349], [1.542, 6.221, 5.351], [-1.53, 6.216, 5.356], [3.081, 3.553, 5.346], [0.001, 3.554, 5.344], [-6.153, 8.89, 7.234], [-4.603, 6.205, 7.235], [0.004, 3.558, 7.236], [3.085, 3.549, 7.238], [-7.678, 11.535, 7.237], [-3.067, 8.882, 7.242], [-3.074, 3.565, 7.25], [-1.522, 6.212, 7.261], [-4.604, 11.552, 7.258], [-4.624, 7.986, 7.817], [1.536, 2.651, 7.825], [-1.54, 2.669, 7.847], [-1.526, 7.992, 7.859], [-3.063, 10.662, 7.87], [0.015, 0.012, 7.864], [0.025, 5.325, 7.879], [-3.063, 5.34, 7.886], [-6.133, 10.657, 7.881], [-4.642, 7.966, 9.68], [1.504, 2.641, 9.701], [-1.559, 2.608, 9.736], [-1.566, 8.011, 9.766], [-3.056, 10.606, 9.788], [-0.006, 0.041, 9.784], [0.048, 5.315, 9.809], [-3.034, 5.372, 9.82], [-6.088, 10.682, 9.808], [-3.127, 8.836, 10.338], [3.025, 3.524, 10.345], [-0.004, 3.507, 10.386], [-4.557, 11.596, 10.402], [-1.464, 6.225, 10.414], [-4.618, 6.238, 10.434], [-6.124, 8.878, 10.454], [-7.644, 11.536, 10.439], [-3.051, 3.599, 10.453], [-7.709, 9.639, 12.095], [-0.298, 7.302, 12.196], [-1.396, 3.708, 12.234], [2.305, 2.43, 12.298], [-4.292, 8.214, 12.293], [-1.954, 9.635, 13.156], [-0.03, 1.21, 13.186], [-5.389, 10.804, 13.149], [0.989, 4.9, 13.187], [-2.706, 6.038, 13.204], [-5.992, 8.902, 14.688], [-5.028, 12.659, 14.725], [0.487, 3.046, 14.746], [-3.181, 4.134, 14.735], [-2.298, 7.837, 14.772], [-0.868, 5.465, 15.406], [2.789, 4.383, 15.405], [-7.333, 11.326, 15.412], [-3.677, 10.235, 15.383], [-4.612, 6.51, 15.442], [-2.276, 7.851, 17.559], [-3.199, 4.128, 17.553], [-5.042, 12.647, 17.543], [-5.976, 8.918, 17.525], [0.493, 3.059, 17.553], [-4.583, 6.526, 18.249], [-0.888, 5.453, 18.24], [-7.352, 11.316, 18.231], [-3.664, 10.246, 18.231], [2.803, 4.392, 18.237], [-2.732, 5.991, 19.873], [0.958, 4.922, 19.864], [-5.506, 10.778, 19.858], [-1.816, 9.721, 19.866], [0.034, 1.191, 19.862], [-4.119, 8.386, 20.539], [-0.423, 7.322, 20.546], [2.343, 2.52, 20.534], [-7.818, 9.454, 20.538], [-1.35, 3.591, 20.546], [-2.726, 5.991, 22.698], [0.963, 4.923, 22.69], [-5.496, 10.785, 22.689], [-1.805, 9.717, 22.693], [0.038, 1.194, 22.692], [-4.112, 8.386, 23.372], [-0.417, 7.321, 23.376], [2.348, 2.525, 23.37], [-7.803, 9.452, 23.368], [-1.343, 3.592, 23.376], [-4.572, 6.524, 25.004], [-0.875, 5.455, 25.004], [-7.346, 11.316, 24.995], [-3.649, 10.252, 24.993], [2.809, 4.392, 24.999], [-2.262, 7.854, 25.685], [-3.186, 4.127, 25.689], [-5.041, 12.649, 25.668], [-5.958, 8.918, 25.672], [0.505, 3.054, 25.687]]}}, {"contact_face": "(001)", "contact_strains_percent": [-2.7, -6.4], "area_angstrom2": 41.0, "formula": "C42Ga24Si41Zr27", "electron_barrier_eV": 1.77, "hole_barrier_eV": 1.14, "interface_energy_J_per_m2": 1.5, "rough_electron_barrier_at_the_opposite_face_eV": 0.59, "k_mesh": [6, 4, 1], "largest_force_eV_per_angstrom": 0.065, "relaxation_settled": true, "thickest_mixed_layer_angstrom": 0.0, "contact_atoms": 51, "contact_atoms_over_3.6_angstrom_from_the_semiconductors": 39, "structure_from_the_learned_potential": {"lattice_angstrom": [[4.615, 2.664, 0.0], [-6.153, 5.329, 0.0], [-1.294, -0.95, 43.829]], "species": ["Ga", "Ga", "Ga", "Zr", "Zr", "Zr", "Zr", "Zr", "C", "C", "Zr", "Si", "Si", "Si", "C", "C", "Si", "Si", "C", "C", "C", "Si", "Si", "Si", "Si", "Si", "Si", "C", "C", "C", "C", "C", "Si", "Si", "Si", "Si", "Si", "C", "C", "C", "C", "C", "Si", "Si", "Si", "Si", "Si", "C", "C", "C", "C", "C", "Si", "Si", "Si", "Si", "Si", "C", "C", "C", "C", "C", "Si", "Si", "Si", "Si", "Si", "C", "C", "C", "C", "C", "Si", "Si", "Si", "Si", "Si", "C", "C", "C", "C", "C", "Si", "Si", "Si", "Si", "Si", "C", "C", "C", "C", "C", "Zr", "Zr", "Zr", "Ga", "Ga", "Ga", "Ga", "Ga", "Ga", "Zr", "Zr", "Zr", "Zr", "Zr", "Zr", "Ga", "Ga", "Ga", "Ga", "Ga", "Ga", "Zr", "Zr", "Zr", "Zr", "Zr", "Zr", "Ga", "Ga", "Ga", "Ga", "Ga", "Ga", "Zr", "Zr", "Zr", "Zr", "Zr", "Zr", "Ga", "Ga", "Ga"], "cartesian_positions_angstrom": [[1.288, 2.148, -13.079], [-2.255, 3.015, -13.054], [-1.238, 6.56, -13.117], [-3.552, 5.244, -12.394], [-1.008, 0.793, -12.295], [0.042, 4.361, -12.154], [1.39, 2.185, -10.21], [-2.063, 2.863, -10.186], [3.486, 3.404, -9.968], [0.01, 4.027, -9.943], [-1.333, 6.752, -10.344], [-3.468, 5.163, -9.782], [3.197, 3.518, -8.074], [0.013, 3.693, -8.065], [1.558, 2.682, -7.468], [-1.517, 2.686, -7.448], [-4.575, 6.137, -7.794], [-3.133, 3.639, -7.787], [-6.145, 5.328, -7.207], [0.009, 5.34, -7.185], [-3.071, 5.338, -7.053], [-1.572, 6.178, -7.756], [-3.074, 5.332, -5.238], [-1.535, 2.664, -5.43], [0.005, 5.322, -5.317], [-0.005, 0.005, -5.328], [1.538, 2.671, -5.436], [1.526, 0.914, -4.72], [-3.061, 3.533, -4.714], [-1.523, 6.226, -4.686], [3.058, 3.56, -4.774], [-0.001, 3.532, -4.77], [1.538, 0.888, -2.831], [-3.077, 3.553, -2.831], [-1.538, 6.217, -2.831], [3.077, 3.553, -2.831], [0.0, 3.553, -2.831], [0.0, 1.776, -2.204], [-4.615, 4.441, -2.204], [-3.077, 7.105, -2.204], [1.538, 4.441, -2.204], [-1.538, 4.441, -2.204], [0.0, 1.776, -0.317], [-4.615, 4.441, -0.317], [-3.077, 7.105, -0.317], [1.538, 4.441, -0.317], [-1.538, 4.441, -0.317], [-3.077, 5.329, 0.307], [-1.538, 2.664, 0.307], [0.0, 5.329, 0.307], [0.0, 0.0, 0.307], [1.538, 2.664, 0.307], [-3.077, 5.329, 2.2], [-1.538, 2.664, 2.2], [0.0, 5.329, 2.2], [0.0, 0.0, 2.2], [1.538, 2.664, 2.2], [0.0, 1.776, 2.831], [-4.615, 4.441, 2.831], [-3.077, 7.105, 2.831], [1.538, 4.441, 2.831], [-1.538, 4.441, 2.831], [-0.004, 1.776, 4.721], [-4.614, 4.439, 4.72], [-3.077, 7.106, 4.724], [1.538, 4.434, 4.721], [-1.536, 4.437, 4.724], [1.533, 0.89, 5.34], [-3.076, 3.543, 5.34], [-1.536, 6.216, 5.346], [3.076, 3.553, 5.355], [0.002, 3.549, 5.355], [1.524, 0.895, 7.227], [-3.075, 3.531, 7.227], [-1.539, 6.213, 7.236], [0.01, 3.546, 7.255], [3.078, 3.56, 7.254], [-3.098, 5.313, 7.791], [-0.0, 5.321, 7.866], [-0.005, -0.001, 7.864], [-1.531, 2.676, 7.878], [1.556, 2.659, 7.878], [-3.143, 5.288, 9.649], [-1.563, 7.936, 9.778], [-0.059, 5.335, 9.779], [-1.5, 2.722, 9.806], [1.608, 2.653, 9.807], [-1.64, 6.157, 10.332], [-3.102, 3.57, 10.42], [-4.613, 6.175, 10.42], [0.088, 3.539, 10.44], [3.108, 3.626, 10.444], [1.275, 4.673, 12.175], [0.075, 1.351, 12.223], [-2.796, 5.488, 12.277], [-0.404, 6.8, 13.163], [-1.209, 3.49, 13.304], [2.401, 2.501, 13.345], [-3.123, 3.828, 14.804], [0.55, 2.945, 14.885], [-1.985, 7.409, 14.923], [-1.769, 1.633, 15.69], [-4.316, 6.068, 15.708], [-0.778, 5.147, 15.696], [-3.062, 3.835, 17.705], [0.537, 2.949, 17.73], [-2.027, 7.392, 17.74], [-4.331, 6.058, 18.566], [-0.749, 5.167, 18.558], [-1.775, 1.622, 18.559], [-4.848, 4.281, 20.161], [-1.264, 3.396, 20.161], [2.329, 2.509, 20.163], [-2.543, 5.618, 20.988], [1.044, 4.726, 20.987], [0.02, 1.175, 20.986], [2.329, 2.508, 23.023], [-4.85, 4.284, 23.022], [-1.262, 3.395, 23.022], [0.023, 1.176, 23.846], [-2.542, 5.617, 23.846], [1.047, 4.728, 23.846], [-4.336, 6.061, 25.452], [-0.746, 5.174, 25.45], [-1.773, 1.619, 25.449], [0.534, 2.952, 26.279], [-2.03, 7.394, 26.272], [-3.052, 3.839, 26.273], [-4.339, 6.061, 28.315], [-0.736, 5.181, 28.311], [-1.771, 1.618, 28.309], [0.536, 2.961, 29.138], [-2.03, 7.402, 29.117], [-3.038, 3.834, 29.12]]}, "structure_relaxed_in_r2scan": {"lattice_angstrom": [[4.615, 2.664, 0.0], [-6.153, 5.329, 0.0], [-1.258, -0.951, 43.786]], "species": ["Ga", "Ga", "Ga", "Zr", "Zr", "Zr", "Zr", "Zr", "C", "C", "Zr", "Si", "Si", "Si", "C", "C", "Si", "Si", "C", "C", "C", "Si", "Si", "Si", "Si", "Si", "Si", "C", "C", "C", "C", "C", "Si", "Si", "Si", "Si", "Si", "C", "C", "C", "C", "C", "Si", "Si", "Si", "Si", "Si", "C", "C", "C", "C", "C", "Si", "Si", "Si", "Si", "Si", "C", "C", "C", "C", "C", "Si", "Si", "Si", "Si", "Si", "C", "C", "C", "C", "C", "Si", "Si", "Si", "Si", "Si", "C", "C", "C", "C", "C", "Si", "Si", "Si", "Si", "Si", "C", "C", "C", "C", "C", "Zr", "Zr", "Zr", "Ga", "Ga", "Ga", "Ga", "Ga", "Ga", "Zr", "Zr", "Zr", "Zr", "Zr", "Zr", "Ga", "Ga", "Ga", "Ga", "Ga", "Ga", "Zr", "Zr", "Zr", "Zr", "Zr", "Zr", "Ga", "Ga", "Ga", "Ga", "Ga", "Ga", "Zr", "Zr", "Zr", "Zr", "Zr", "Zr", "Ga", "Ga", "Ga"], "cartesian_positions_angstrom": [[1.22, 2.14, -13.104], [-2.297, 2.999, -13.082], [-1.274, 6.543, -13.167], [-3.6, 5.235, -12.446], [-1.062, 0.761, -12.332], [0.0, 4.359, -12.183], [1.352, 2.201, -10.24], [-2.05, 2.86, -10.215], [3.485, 3.409, -9.969], [0.006, 4.003, -9.935], [-1.436, 6.768, -10.387], [-3.569, 5.123, -9.84], [3.206, 3.515, -8.069], [0.017, 3.692, -8.056], [1.567, 2.676, -7.456], [-1.513, 2.685, -7.432], [-4.556, 6.13, -7.801], [-3.124, 3.644, -7.802], [-6.132, 5.336, -7.202], [0.023, 5.345, -7.191], [-3.04, 5.344, -7.071], [-1.537, 6.194, -7.808], [-3.067, 5.33, -5.252], [-1.533, 2.663, -5.424], [0.009, 5.326, -5.327], [-0.001, 0.004, -5.332], [1.54, 2.668, -5.427], [1.534, 0.908, -4.717], [-3.058, 3.536, -4.711], [-1.522, 6.226, -4.687], [3.063, 3.559, -4.765], [0.001, 3.536, -4.765], [1.538, 0.888, -2.831], [-3.077, 3.553, -2.831], [-1.538, 6.217, -2.831], [3.077, 3.553, -2.831], [0.0, 3.553, -2.831], [0.0, 1.776, -2.204], [-4.615, 4.441, -2.204], [-3.077, 7.105, -2.204], [1.538, 4.441, -2.204], [-1.538, 4.441, -2.204], [0.0, 1.776, -0.317], [-4.615, 4.441, -0.317], [-3.077, 7.105, -0.317], [1.538, 4.441, -0.317], [-1.538, 4.441, -0.317], [-3.077, 5.329, 0.307], [-1.538, 2.664, 0.307], [0.0, 5.329, 0.307], [0.0, 0.0, 0.307], [1.538, 2.664, 0.307], [-3.077, 5.329, 2.2], [-1.538, 2.664, 2.2], [0.0, 5.329, 2.2], [0.0, 0.0, 2.2], [1.538, 2.664, 2.2], [0.0, 1.776, 2.831], [-4.615, 4.441, 2.831], [-3.077, 7.105, 2.831], [1.538, 4.441, 2.831], [-1.538, 4.441, 2.831], [-0.002, 1.781, 4.724], [-4.614, 4.443, 4.723], [-3.077, 7.111, 4.727], [1.54, 4.44, 4.724], [-1.535, 4.441, 4.727], [1.534, 0.894, 5.341], [-3.075, 3.549, 5.341], [-1.536, 6.22, 5.347], [3.078, 3.559, 5.354], [0.005, 3.554, 5.356], [1.528, 0.9, 7.231], [-3.073, 3.543, 7.23], [-1.539, 6.221, 7.238], [0.011, 3.552, 7.259], [3.079, 3.566, 7.257], [-3.095, 5.321, 7.804], [0.003, 5.331, 7.864], [-0.002, 0.008, 7.866], [-1.53, 2.684, 7.881], [1.558, 2.665, 7.883], [-3.129, 5.305, 9.662], [-1.553, 7.948, 9.773], [-0.052, 5.355, 9.772], [-1.503, 2.714, 9.807], [1.593, 2.662, 9.812], [-1.625, 6.175, 10.334], [-3.093, 3.58, 10.428], [-4.608, 6.185, 10.436], [0.073, 3.556, 10.431], [3.103, 3.622, 10.448], [1.237, 4.689, 12.177], [0.068, 1.277, 12.254], [-2.775, 5.482, 12.283], [-0.37, 6.805, 13.279], [-1.216, 3.475, 13.336], [2.39, 2.49, 13.352], [-3.094, 3.818, 14.874], [0.559, 2.955, 14.896], [-2.03, 7.363, 14.943], [-1.748, 1.618, 15.697], [-4.357, 6.045, 15.708], [-0.769, 5.142, 15.708], [-3.066, 3.822, 17.735], [0.534, 2.939, 17.739], [-2.038, 7.374, 17.758], [-4.345, 6.043, 18.563], [-0.754, 5.154, 18.562], [-1.778, 1.609, 18.557], [-4.854, 4.27, 20.162], [-1.267, 3.38, 20.162], [2.323, 2.494, 20.158], [-2.546, 5.604, 20.964], [1.043, 4.712, 20.964], [0.015, 1.163, 20.964], [2.324, 2.5, 23.014], [-4.852, 4.273, 23.018], [-1.266, 3.385, 23.017], [0.018, 1.166, 23.809], [-2.547, 5.608, 23.806], [1.041, 4.717, 23.807], [-4.343, 6.052, 25.414], [-0.749, 5.164, 25.413], [-1.779, 1.607, 25.41], [0.527, 2.943, 26.22], [-2.033, 7.383, 26.207], [-3.056, 3.831, 26.211], [-4.342, 6.047, 28.266], [-0.743, 5.169, 28.254], [-1.783, 1.606, 28.248], [0.526, 2.947, 29.07], [-2.039, 7.394, 29.047], [-3.048, 3.814, 29.053]]}}], "notes_on_the_results": {"notes": ["the search could add or remove atoms at the chemical potentials given, as if from a reservoir, and the interface energy includes what that gained; had the two crystals been their only source, with pure elements left over, the same cells would give 1.91 J/m², or less if those elements reacted in turn"]}, "run_times": ["structure search with the learned potential PET-MAD, 2 runs (134 to 242 atoms): 396 to 705 s each on 16 vCPUs (Intel Xeon).", "r²SCAN relaxation in our DFT code, 2 runs (134 to 242 atoms): 406 to 666 s each on 16 vCPUs (AMD EPYC, Intel Xeon).", "r²SCAN single point in our DFT code (242 atoms): 1,090 s on 16 vCPUs (AMD EPYC).", "r²SCAN single point in our DFT code (134 atoms): 343 s on 16 vCPUs (Intel Xeon)."]}